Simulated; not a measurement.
{"formula": "BaRh2(P2O7)2", "space_group": "P-1", "property": "surface energy and band edges", "of": {"face": "(0 0 1)", "termination": "O, with O at 1.28 Å beneath it as cut"}, "method": {"name": "r²SCAN on a slab, with HSE06 for the band edges that are marked so", "program": "dft", "known_error": "In our tests on ten faces, ionisation energies were on average 0.4 eV off in HSE06 and 0.8 in r²SCAN, and up to 1.1 and 1.7 too low (MgO), and seven faces' affinities 0.3 and 0.4 eV off on average, and up to 0.9 and 1.2; the surface energy is untested."}, "notes": ["The band edges are the crystal's own, and leave out the face's states in the gap.", "The cut isn't flat, but goes round some atoms.", "The cut breaks 5.4 Rh–O (2.00 Å) bonds per nm², for the two new faces together.", "The slab is bare and stoichiometric. A learned potential (PET-OMat) chose its cut and starting positions, from which r²SCAN relaxed it, with its middle held. A reconstruction may have been missed.", "The remaining notes are on the crystal's structure and ground state.", "In our tests on compounds of Rh, Ir, Pd, Pt or Au with oxygen or a halogen, the gap in r²SCAN was typically 30 to 50% narrower than HSE06's, which may itself be too wide."], "values": {"surface_energy_J_per_m2": 0.85, "ionisation_energy_eV": 8.16, "electron_affinity_eV": 6.03, "ionisation_energy_hse06_eV": 9.31, "electron_affinity_hse06_eV": 5.54, "gap_at_face_eV": 1.05, "empty_surface_states_below_conduction_bottom_eV": 1.07, "tensile_surface_stress_averaged_over_directions_N_per_m": 0.8, "outer_atoms_move_out_from_slab_middle_A": {"O": -0.06}}, "structure": {"cell": {"a": 6.181, "b": 6.226, "c": 7.775, "alpha": 97.14, "beta": 101.07, "gamma": 105.72}, "sites": [["Ba", "1a", 0, 0, 0], ["Rh", "2i", 0.3714, 0.6926, 0.2244], ["P", "2i", 0.18, 0.4563, 0.8012], ["P", "2i", 0.4788, 0.2486, 0.3346], ["O", "2i", 0.0658, 0.6966, 0.28], ["O", "2i", 0.2029, 0.6387, 0.9602], ["O", "2i", 0.264, 0.5918, 0.6518], ["O", "2i", 0.3076, 0.3603, 0.2383], ["O", "2i", 0.3262, 0.2988, 0.8442], ["O", "2i", 0.4329, 0.026, 0.2063], ["O", "2i", 0.454, 0.224, 0.5195]], "relaxed_in": "r²SCAN", "starting_structure": "a guess, made by putting other elements into another crystal's structure, and relaxing or resizing it with learned potentials", "slab": {"atoms": 63, "thickness_A": 22.5, "surface_cell": {"a": 6.18, "b": 6.23, "gamma": 105.7}}}, "ground_state": {"method": "r²SCAN", "program": "dft", "energy_above_hull_meV_per_atom": 0, "magnetic_order": "none"}, "run_times": {"this_property": ["The learned potential PET-OMat, first guess at the structure, which DFT may not use (21 atoms): 16 s on 4 vCPUs (AMD EPYC).", "The learned potential PET-OMat, screening and relaxations of candidate slabs, 5 runs: from 2.4 min (at most 128 atoms, 1 face) to 18 min (at most 128 atoms, 15 faces) on 16 vCPUs, summing to 33 min.", "r²SCAN relaxation in a fixed cell, 6 runs (cell with vacuum): from 21 s (63 atoms, 9 k-points, 6 steps) to 3.1 min (84 atoms, 12 k-points, 9 steps) on 16 vCPUs, summing to 8.4 min.", "r²SCAN single point, 15 runs: from 9 s (21 atoms, 4×4×4 k-mesh) to 3.0 min (63 atoms, 63 k-points, cell with vacuum) on 16 vCPUs, summing to 14 min.", "r²SCAN single point (42 atoms, 4 k-points, cell with vacuum): 37 s on 4 vCPUs (Intel Xeon).", "r²SCAN single point with band energies, 3 runs (cell with vacuum): from 48 s (63 atoms, 16 k-points, bands at 20 k-points) to 6.0 min (126 atoms, 12 k-points, bands at 17 k-points) on 16 vCPUs (Intel Xeon), summing to 8.6 min.", "r²SCAN single point with band energies, 2 runs (21 atoms, bands at 1 k-point): 20 s (30 k-points) and 26 s (45 k-points) on 4 vCPUs (Intel Xeon).", "HSE06 single point with band energies (21 atoms, 45 k-points, bands at 3 k-points): 26 s on 16 vCPUs (Intel Xeon).", "HSE06 single point, 3 runs (cell with vacuum): from 57 s (42 atoms, 4 k-points) to 5.2 min (84 atoms, 6 k-points) on 16 vCPUs, summing to 8.6 min.", "Together these used 20 vCPU-hours.", "These runs were for 4 cuts of its faces together."]}}